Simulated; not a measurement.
{"formula": "AgMoO3F", "space_group": "P2_1/m", "property": "Seebeck coefficient against doping and temperature", "of": {"carriers": "electrons"}, "method": {"name": "Boltzmann equation at a constant relaxation time, on HSE06's bands with spin–orbit coupling, as our own script fitted them to its levels and r²SCAN's", "program": "The DFT code and BoltzTraP2 26.3.1", "known_error": "In our only tests with gaps over 1 eV in r²SCAN, on three oxides and TiCoSb, whose gaps reach 2.2 eV, it fell short of all 14 measured coefficients, typically by a third."}, "notes": ["BoltzTraP2 interpolated the bands from 304 k-points that symmetry leaves distinct, and misses further points near the edges by about 1 meV.", "Each mass is that of one parabolic band with as many electrons and the same conductivity or Seebeck coefficient.", "The values without an axis are for grains of all orientations side by side. In so low a symmetry the axes are the conductivity's principal ones, which are found anew at each doping and temperature.", "While one sign of carrier conducts, the coefficient depends on how the relaxation time changes with energy, and not on its length. The second set of values has scattering in proportion to the density of states, which in doped crystals missed measurements by more, nearly always falling short, and sometimes had the wrong sign.", "Doping only moves the Fermi level in the static crystal's bands, which is crude at 10²¹ per cm³. Phonon drag and polarons are left out, and whether the crystal can be so doped or so heated isn't calculated.", "The remaining notes are on the crystal's structure and ground state.", "r²SCAN puts Cu's and Ag's filled d levels too high, so such a compound's gap is typically 0.8 to 1.5 eV too narrow, and can close."], "caution": "Some of these results are doubtful; see the notes after them.", "values": {"net_doping_per_cm3": [1e+18, 1e+19, 1e+20, 1e+21], "seebeck_coefficient_microvolt_per_K": {"300 K": [-602, -405, -218, -103], "600 K": [-736, -538, -344, -176], "900 K": [-797, -599, -401, -212]}, "seebeck_coefficient_with_scattering_by_density_of_states_microvolt_per_K": {"300 K": [-532, -335, -151, -9], "600 K": [-637, -439, -244, -73], "900 K": [-705, -507, -310, -124]}, "seebeck_coefficient_by_axis_microvolt_per_K": {"best conducting": {"300 K": [-599, -402, -215, -89], "600 K": [-721, -522, -328, -158], "900 K": [-781, -583, -386, -197]}, "second": {"300 K": [-616, -419, -235, -135], "600 K": [-771, -573, -379, -207], "900 K": [-822, -624, -426, -233]}, "third": {"300 K": [-573, -375, -184, -53], "600 K": [-685, -487, -293, -134], "900 K": [-765, -567, -371, -192]}}, "conductivity_over_relaxation_time_1e18_per_ohm_m_s": {"300 K": [0.015, 0.15, 1.5, 12], "600 K": [0.011, 0.11, 1.1, 9.5], "900 K": [0.0082, 0.082, 0.81, 7.3]}, "conductivity_over_relaxation_time_by_axis_1e18_per_ohm_m_s": {"best conducting": {"300 K": [0.03, 0.29, 2.9, 22], "600 K": [0.02, 0.2, 2.0, 16], "900 K": [0.014, 0.14, 1.3, 12]}, "second": {"300 K": [0.013, 0.13, 1.3, 12], "600 K": [0.012, 0.12, 1.2, 11], "900 K": [0.0099, 0.099, 0.98, 9.4]}, "third": {"300 K": [0.0038, 0.038, 0.35, 1.6], "600 K": [0.002, 0.02, 0.19, 1.2], "900 K": [0.0012, 0.012, 0.11, 0.93]}}, "fermi_level_above_the_conduction_band_bottom_eV": {"300 K": [-0.12, -0.06, 0.01, 0.12], "600 K": [-0.3, -0.19, -0.06, 0.08], "900 K": [-0.53, -0.35, -0.17, 0.02]}, "conductivity_mass_in_electron_masses": {"300 K": [1.8, 1.8, 1.9, 2.4], "600 K": [2.5, 2.5, 2.5, 3.0], "900 K": [3.4, 3.4, 3.5, 3.8]}, "seebeck_mass_in_electron_masses": {"300 K": [2.3, 2.3, 2.4, 3.7], "600 K": [3.3, 3.3, 3.4, 3.9], "900 K": [3.5, 3.5, 3.5, 3.6]}, "highest_power_factor_over_relaxation_time_1e10_W_per_m_K2_s": {"300 K": 13, "600 K": 30, "900 K": 33}, "doping_at_that_power_factor_per_cm3": {"300 K": 1e+21, "600 K": 1e+21, "900 K": 1e+21}, "seebeck_coefficient_at_that_power_factor_microvolt_per_K": {"300 K": -103, "600 K": -176, "900 K": -212}, "gap_of_these_bands_eV": 3.09}, "structure": {"cell": {"a": 6.751, "b": 3.692, "c": 7.683, "beta": 117.95}, "sites": [["Ag", "2e", 0.0843, 0.25, 0.1806], ["Mo", "2e", 0.4271, 0.25, 0.7841], ["O", "2e", 0.2874, 0.25, 0.5348], ["O", "2e", 0.5695, 0.25, 0.1394], ["O", "2e", 0.7096, 0.25, 0.8331], ["F", "2e", 0.1407, 0.25, 0.8147]], "relaxed_in": "r²SCAN", "starting_structure": "a guess, made by putting other elements into another crystal's structure, and relaxing or resizing it with learned potentials"}, "ground_state": {"method": "r²SCAN", "program": "dft", "energy_above_hull_meV_per_atom": 0, "magnetic_order": "none"}, "notes_on_the_results": {"notes": ["The bands are r²SCAN's, corrected by a fit to HSE06's own levels at 42 k-points. Near the edges the fit misses a point that is left out of it by about 3 meV, on average.", "The bands have a gap of 3.09 eV, against a gap of 2.06 eV in r²SCAN with spin–orbit coupling.", "Within 0.3 eV of their bottom, the conduction bands have minima at the zone-boundary point k = (0.5, 0, 0) (one valley), at the zone-boundary point k = (0.5, 0, −0.5) (one valley, 0.12 eV higher) and at a point near k = (0.42, 0.32, −0.38) (2 valleys, 0.17 eV higher). Here k is in the reciprocal axes of the conventional cell. Valleys with a barrier of under 15 meV between them count as one.", "The highest power factor is sought among the dopings of 10¹⁷ to 10²¹ per cm³ that give the coefficient the carriers' own sign, and leave the Fermi level within 0.5 eV of the gap. At 300, 600 and 900 K it is still rising at one of those limits.", "The remaining notes are on the crystal's structure and ground state.", "The crystal's relaxation moved far from the starting structure."]}, "run_times": {"this_property": ["r²SCAN+SOC single point with band energies, 6 runs (12 atoms, 54 k-points): from 9 s (bands at 12 k-points) to 22 s (bands at 91 k-points) on 16 vCPUs (AMD EPYC), summing to 1.7 min.", "Gaussian-process model of a hybrid's correction to the bands, 3 runs: 2 s each on 4 vCPUs, summing to 6 s.", "HSE06+SOC single point with band energies, 2 runs (12 atoms, 30 k-points, light settings): 66 s (bands at 18 k-points) and 76 s (bands at 12 k-points) on 16 vCPUs (AMD EPYC).", "BoltzTraP2, band interpolation and Boltzmann transport (12 atoms, 11 bands, 304 irreducible k-points): 5 s on 4 vCPUs (AMD EPYC).", "BoltzTraP2, band interpolation and search for valleys (12 atoms, 11 bands, 304 irreducible k-points): 2 s on 4 vCPUs (AMD EPYC).", "Together these used 65 vCPU-minutes."]}}